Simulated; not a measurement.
{"formula": "InAlSeS2", "space_group": "Cmc2_1", "property": "Raman spectrum", "method": {"name": "harmonic modes at Γ, from force constants by displacements in r²SCAN+rVV10, and Born charges and Raman tensors by perturbation theory in r²SCAN, with Placzek's formula for a powder's areas at 532 nm and 300 K, off resonance", "program": "The DFT code, with our own scripts for the modes, their symmetries and their areas", "known_error": "In our tests on 40 insulators, half of 110 measured Raman lines were met within 1.4%, and nine in ten within 7%; the line of largest area was the one that is measured strongest in 8 of 10 crystals (whose spectra we took from memory), and no efficiency was set against a measured one."}, "notes": ["Strongest means of largest area. Widths aren't calculated, and a narrow line may stand taller.", "Only a few kinds of bond are examined in naming a mode's motion, so it may also stretch others.", "Stability away from Γ wasn't calculated.", "The remaining notes are on the crystal's structure and ground state.", "The gap in r²SCAN+rVV10 is typically 20 to 30% too narrow, by our tests."], "caution": "Some of these results are doubtful; see the notes after them.", "values": {"lines_allowed_by_symmetry": 27, "strongest_line_cm-1": 79, "strongest_line_percent_of_area": 19, "strongest_line_efficiency_1e-9_per_cm_per_sr": 820, "total_efficiency_1e-9_per_cm_per_sr": 4400, "lines": [{"frequency_cm-1": 42, "symmetry": "A2", "area_percent_of_strongest": null, "kinetic_energy_and_motion": "In 56%, Se 21%, S 16%"}, {"frequency_cm-1": 58, "symmetry": "B2", "area_percent_of_strongest": 24, "kinetic_energy_and_motion": "Se 37%, In 32%, S 18%"}, {"frequency_cm-1": 79, "symmetry": "A1", "area_percent_of_strongest": 100, "kinetic_energy_and_motion": "Se 49%, Al 20%, S 17%"}, {"frequency_cm-1": 89, "symmetry": "A2", "area_percent_of_strongest": 2, "kinetic_energy_and_motion": "Se 54%, In 28%, Al 17%"}, {"frequency_cm-1": 96, "symmetry": "B1", "area_percent_of_strongest": 23, "kinetic_energy_and_motion": "Se 45%, In 38%"}, {"frequency_cm-1": 96, "symmetry": "A1", "area_percent_of_strongest": 95, "kinetic_energy_and_motion": "In 62%, Se 31%"}, {"frequency_cm-1": 106, "symmetry": "B2", "area_percent_of_strongest": 5, "kinetic_energy_and_motion": "Se 40%, In 36%, Al 15%"}, {"frequency_cm-1": 128, "symmetry": "A1", "area_percent_of_strongest": 78, "kinetic_energy_and_motion": "In 42%, S 32%, Se 15%"}, {"frequency_cm-1": 136, "symmetry": "A1", "area_percent_of_strongest": 29, "kinetic_energy_and_motion": "S 47%, Se 40%"}, {"frequency_cm-1": 152, "symmetry": "B2", "area_percent_of_strongest": 2, "kinetic_energy_and_motion": "Se 51%, In 48%"}, {"frequency_cm-1": 161, "symmetry": "B2", "area_percent_of_strongest": 3, "kinetic_energy_and_motion": "S 62%, In 18%"}, {"frequency_cm-1": 162, "symmetry": "B1", "area_percent_of_strongest": 12, "kinetic_energy_and_motion": "S 92%"}, {"frequency_cm-1": 175, "symmetry": "A2", "area_percent_of_strongest": 6, "kinetic_energy_and_motion": "S 99%"}, {"frequency_cm-1": 218, "symmetry": "A1", "area_percent_of_strongest": 38, "kinetic_energy_and_motion": "S 80%, In 19%"}, {"frequency_cm-1": 239, "symmetry": "B2", "area_percent_of_strongest": 2, "kinetic_energy_and_motion": "S 68%, In 17%"}, {"frequency_cm-1": 255, "symmetry": "A1", "area_percent_of_strongest": 78, "kinetic_energy_and_motion": "S 57%, Se 19%, Al 17%"}, {"frequency_cm-1": 258, "symmetry": "B1", "area_percent_of_strongest": 17, "kinetic_energy_and_motion": "S 82%, In 16%"}, {"frequency_cm-1": 260, "symmetry": "A2", "area_percent_of_strongest": 3, "kinetic_energy_and_motion": "S 82%, In 16%"}, {"frequency_cm-1": 280, "symmetry": "B2", "area_percent_of_strongest": "<1", "kinetic_energy_and_motion": "S 69%, Al 15%"}, {"frequency_cm-1": 302, "symmetry": "A1", "area_percent_of_strongest": 1, "kinetic_energy_and_motion": "S 57%, Al 24%"}, {"frequency_cm-1": 310, "symmetry": "B2", "area_percent_of_strongest": "<1", "kinetic_energy_and_motion": "S 70%, Al 17%"}, {"frequency_cm-1": 325, "symmetry": "B1", "area_percent_of_strongest": "<1", "kinetic_energy_and_motion": "Al 76%, Se 23%"}, {"frequency_cm-1": 325, "symmetry": "A2", "area_percent_of_strongest": 1, "kinetic_energy_and_motion": "Al 76%, Se 23%"}, {"frequency_cm-1": 400, "symmetry": "B2", "area_percent_of_strongest": 1, "kinetic_energy_and_motion": "Al 52%, S 43%; stretches Al–S"}, {"frequency_cm-1": 417, "symmetry": "A1", "area_percent_of_strongest": 13, "kinetic_energy_and_motion": "Al 53%, S 43%; stretches Al–S"}, {"frequency_cm-1": 472, "symmetry": "A1", "area_percent_of_strongest": 4, "kinetic_energy_and_motion": "Al 60%, S 39%; stretches Al–S"}, {"frequency_cm-1": 481, "symmetry": "B2", "area_percent_of_strongest": 1, "kinetic_energy_and_motion": "Al 62%, S 37%; stretches Al–S"}], "optical_modes_by_where_symmetry_allows_them": {"Raman": "5A2", "Raman and infrared": "9A1 + 4B1 + 9B2"}, "mean_electronic_permittivity": 5.88}, "structure": {"cell": {"a": 3.845, "b": 19.583, "c": 6.201}, "sites": [["In", "4a", 0, 0.1683, 0], ["Al", "4a", 0, 0.3818, 0.0573], ["Se", "4a", 0, 0.0615, 0.7065], ["S", "4a", 0, 0.2799, 0.2392], ["S", "4a", 0, 0.3895, 0.7003]], "relaxed_in": "r²SCAN+rVV10", "starting_structure": "a calculated one, made by putting other elements into a structure from the Materials Project or the Crystallography Open Database and relaxing it with the learned potential PET-OMat"}, "ground_state": {"method": "r²SCAN+rVV10", "program": "dft", "energy_above_hull_meV_per_atom": 29, "magnetic_order": "none"}, "notes_on_the_results": {"notes": ["Its lines under 50 cm⁻¹ aren't counted among the strongest, in the shares or in the efficiencies. They lie close to the laser's own line, and their areas go nearly as the inverse square of an unsure frequency. As calculated, and in percent of the strongest line above 50 cm⁻¹, the area is 21 at 42 cm⁻¹.", "The line at 96 cm⁻¹ is 95% as strong as the strongest, so a small error could make them change places.", "In the vibration at 79 cm⁻¹, with the largest move of an atom taken as 0.1 Å, the first-order changes of length include −0.01 to +0.02 Å for In–S (2.55 to 2.71 Å long, and changing most at 2.71) and −0.03 Å for In–Se (2.77 Å long).", "For the three strongest lines above 50 cm⁻¹, the sites with at least 15% of the kinetic energy are: Se (49%) and Al (20%) in the A1 line at 79 cm⁻¹; In (62%) and Se (31%) in the A1 line at 96 cm⁻¹; S1 (50%), Se (19%) and Al (17%) in the A1 line at 255 cm⁻¹. An element's sites are numbered in the structure's order.", "With a least direct gap of only 2.23 eV in r²SCAN+rVV10, the Raman strengths are rough, and in our test a gap of 1.2 eV gave ZnO the wrong strongest line. They grow fast as a gap narrows, so any error in the gap shows in them, and a laser of 2.33 eV that is near the real gap, or above it, gives other strengths, by resonance.", "Polar modes are given at their transverse frequencies, with only the Raman area that is scattered within about 15 cm⁻¹ of those. Their longitudinal and oblique waves scatter at other frequencies, up to 517 cm⁻¹, and are left out of the lines, the total and the shares."]}, "run_times": {"this_property": ["r²SCAN+rVV10 finite-difference Γ-point phonons with their ground state (10 atoms, 60 k-points): 47 s on 16 vCPUs (AMD EPYC).", "r²SCAN DFPT permittivity and Born charges with their ground state (10 atoms, 60 k-points, further k-points of its own for the field's response): 23 s on 16 vCPUs (AMD EPYC).", "r²SCAN DFPT Raman tensors and χ⁽²⁾ with their ground state (10 atoms, 48 k-points, 162-point k-mesh for the density and further k-points of its own for the field's response): 1.9 min on 16 vCPUs (AMD EPYC).", "Together these used 49 vCPU-minutes."]}}